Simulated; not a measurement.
{"formula": "FrSc(SeO4)2", "space_group": "P-3", "property": "point defect", "of": {"defect": "Sc vacancy"}, "method": {"name": "r²SCAN supercell at one k-point, searched from several starting structures in PBEsol, corrected for its size, and set against HSE06's band edges", "program": "VASP 6.6.1, with our DFT code for the band edges and the permittivity, and pydefect 0.10.1 for the correction", "known_error": "This sort of defect wasn't checked systematically, but donors' levels deeper than 0.1 eV were 0.4 eV from measured ones on average, and anion vacancies' 0.6 eV; formation energies were 0.5 eV off for Schottky and Frenkel pairs, nearly all in halides, and a like calculation of neutral oxygen vacancies was 0.8 eV off."}, "notes": ["Charges from +3 to −3 were calculated, in a supercell of 48 atoms whose images lie 10.5 Å apart. There, at one mean-value k-point, away from Γ, VASP relaxed 40 defect structures with PBEsol, and then, with r²SCAN, the best at each charge that the defect held. A relaxation stops, often at its first step in the second functional, once it is predicted to gain under 4 meV more in the first or 8 meV in the second, and that gain is counted. One that runs out of steps may have up to 50 meV left. The size correction (after Kumagai and Oba) uses a static permittivity of 7.2 to 7.3 by axis.", "The band edges are HSE06's, by our DFT code, 6.2 eV apart. Aligned by the mean electrostatic potential, HSE06's valence-band top lies 0.83 eV below r²SCAN's, and its conduction-band bottom 0.55 eV above r²SCAN's, whose gap is 4.83 eV with the supercell's settings. These values leave out spin–orbit coupling, which narrows the ground state's gap by 0.04 eV. Unless it is said below, a deep level stays put while those edges move, so its depth changes by that edge's shift.", "Each charge's spin was chosen at a k-point that splits degenerate levels, and in PBEsol unless another came close there, so a higher one may be the true one. Only the nearest neighbours are listed, so longer bonds may be left out.", "The remaining notes are on the crystal's structure and ground state.", "Nearly all the compounds of Fr from which the hull is built are copies of like elements' compounds, so a missing competing phase is likelier than usual.", "The gap in r²SCAN is typically 20 to 30% too narrow, by our tests."], "caution": "Some of these results are doubtful; see the notes after them.", "structure": {"cell": {"a": 5.263, "c": 9.144}, "sites": [["Fr", "1a", 0, 0, 0], ["Sc", "1b", 0, 0, 0.5], ["Se", "2d", "1/3", "2/3", 0.304], ["O", "2d", "1/3", "2/3", 0.1271], ["O", "6g", 0.0678, 0.3486, 0.3646]], "relaxed_in": "r²SCAN", "starting_structure": "a guess, made by putting other elements into another crystal's structure, with its cell estimated from like compounds, by learned potentials and a fit to DFT's volumes"}, "values": {"stable_charges": null, "transition_levels": null, "formation_energy_with_fermi_level_at_valence_band_top_eV": null, "formation_energy_with_fermi_level_in_mid_gap_eV": null}, "ground_state": {"method": "r²SCAN", "program": "our DFT code", "energy_above_hull_meV_per_atom": 0, "magnetic_order": "none"}, "notes_on_the_results": {"notes": ["The defect's levels aren't settled, since at a charge of +3, +2, +1, −1, −2 and −3 the whole cell rearranged. Started from the same rearrangement, the perfect supercell gains nothing that matters in PBEsol, so the rearrangement is the defect's own, and reaches too far for this cell.", "The study goes on without counting those runs of the defect, so none of the numbers below is settled. That leaves no calculated state at a charge of +2, −2 and −3, though one there may be stable. It may lie far lower, so any formation energy below may be far too high, and any charge beyond those that were calculated is a guess. As the Fermi level rises through the gap, the defect's charge goes from +1 to 0, then −1. (+1/0) isn't settled: it comes out 0.80 eV above the valence-band top and 5.41 eV below the conduction-band bottom, but would move towards the trapped hole's level by as much as that one is too deep. The crossing (+1/−1) doesn't depend on that, and lies 1.77 eV above the valence-band top. (0/−1) lies 2.74 eV above the valence-band top and 3.47 eV below the conduction-band bottom: its hole traps itself on and around one O (one with 3 Fr and 1 Se neighbours). That comes from the closed shell's own orbital, counted from the band edge, which avoids the self-interaction that spreads such a carrier. This level moves with that edge, so HSE06's shift is no part of its depth. In our tests a carrier that spreads this far over its neighbours came out 0.2 to 0.3 eV too deep in a cell of the usual size.", "At a charge of −1, one O atom nearby moves 1.9 Å, and then has 2 O at 1.37 to 1.52 Å. At a charge of +1, with two unpaired electrons and 74% of the atoms' spin on four O and one Se, one O atom nearby moves 1.8 Å, and then has 2 O at 1.38 to 1.51 Å, while one other O atom moves 1.3 Å towards the site. At a charge of 0 the defect has the trapped hole. 30% of its orbital is on one O, with 27% on one Se and 35% in all on two more O nearby. The first O's bond to Se, of 1.66 Å, shortens by 0.02 Å, and its 3 bonds to Fr, of 3.08 to 3.31 Å, lengthen by between 0.01 and 0.39 Å. The O moves 0.28 Å relative to those neighbours.", "Formation energy, not settled: 4.77 eV with the Fermi level in mid-gap (4.33 eV at the valence-band top and 1.66 eV at the conduction-band bottom), with a chemical potential, counted from the element at 0 K, of −9.74 eV for Sc, in equilibrium with solid Fr₂SeO₄ (structure by analogy), solid SeO₂ from the Materials Project and solid FrSc(SeO₃)₂ (structure by analogy). By these energies the crystal can't form from O₂ at 1000 K and 1 bar (−1.10 eV for O), so the growth that needs the least of that gas is taken, whether or not it is the best. Under the conditions that favour it least, it costs 0.89 eV more.", "At a charge of 0 the defect can capture an electron from the conduction-band bottom, which frees 3.47 eV. Its luminescence isn't settled, since its levels aren't, so these numbers are only for information. The atoms then move, by 5.1 amu^½ Å in mass-weighted distance, and give 1.12 eV to phonons, so the emission peaks at 2.35 eV. Of that relaxation, 0.42 eV is the correction for the cell's size, mostly for the ions' polarisation beyond it. The motion and its forces are only those within the cell. By the forces that set off that motion, the phonons' mean energy is 67 meV, and so the Huang–Rhys factor is 17. That makes the band 0.65 eV wide at half its height in the cold, and 0.70 eV at 300 K. The two states' parabolas cross 1.2 eV up, which is the classical barrier to capture without light. Any error in HSE06's gap passes into these energies.", "At a charge of +3, +2, +1, −1, −2 and −3 at least one starting structure didn't settle, or rearranged the whole cell, and is left out. At a charge of −1 or above, the vacancy's holes can bond the anions around it in many ways. So further starting structures brought those anions together, or moved one towards the empty site. The most promising new structures, if any, were also relaxed in r²SCAN, and count where it finds them clearly lower. A still lower one isn't ruled out.", "These further numbers aren't settled. States at a charge of +3, +1, −1, −2 and −3 aren't counted, since the whole cell rearranged. If they are counted, then by r²SCAN's own states, at +3, +1, 0, −1, −2 and −3, without the trapped one, (+3/+1) lies 1.09 eV above the valence-band top, (+1/−1) lies 2.09 eV above the valence-band top, (−1/−3) lies 3.05 eV above the valence-band top and the uncounted state at a charge of −2 misses being stable by 0.21 eV. The formation energy in mid-gap is then 4.21 eV, under the conditions of growth that favour the defect most."]}, "run_times": {"this_property": ["Our DFT code, r²SCAN single point (12 atoms, 48 k-points): 10 s on 4 vCPUs (Intel Xeon).", "Our DFT code, HSE06 single point (12 atoms, 32 k-points): 19 s on 16 vCPUs (AMD EPYC).", "Our DFT code, r²SCAN single point with band energies (12 atoms, 144 k-points, bands at 4 k-points): 18 s on 4 vCPUs (Intel Xeon).", "Our DFT code, r²SCAN DFPT Γ-point phonons, permittivity and Born charges with their ground state (12 atoms, 48 k-points, 4×4×4 k-mesh for the field's response in a reduced basis, 128-point k-mesh for the sum of the electric susceptibility): 4.0 min on 16 vCPUs (Intel Xeon).", "pydefect, finite-size charge corrections, 48 runs: 2 to 4 s each on 4 vCPUs, summing to 2.6 min.", "Its runs, timed or not, include those on the perfect crystal, and any on an element, but not those behind its hull of competing phases."]}}